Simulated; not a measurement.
{"formula": "ZnP2O6", "space_group": "C2/c", "property": "thermal expansion", "method": {"name": "the quasi-harmonic approximation to first order (Grüneisen's relation), by finite displacements in r²SCAN", "program": "The DFT code for the forces and stresses, with our own scripts for the phonons and their sums", "known_error": "In our test of r²SCAN on 31 insulators without moments, mostly simple and all bonded in three dimensions, the mean coefficient near 300 K was typically 9% from the measured one, and nine in ten were within 20%, while the seven whose axes were compared, all uniaxial, were typically 1 × 10⁻⁶/K off along an axis and 4 at worst, which a crystal that expands more may exceed."}, "notes": ["The phonons are frozen waves at 2 special wavevectors, in supercells of up to 36 atoms, with the crystal pulled and pushed by up to 0.8%.", "The modes and the stiffness are kept as at 0 K, so above 300 K a real crystal's coefficient usually rises further than these do.", "The full quasi-harmonic approximation, which lets the crystal soften as it swells, tends to overshoot in insulators. Here the full approximation takes each frequency as a straight line in the strain. In our test on seven cubic crystals, a fifth to a third of its rise over the first-order value came from that simplification.", "The listed modes are at the volume of 0 K, and their Grüneisen parameters are for pressure from all sides. A single mode's is less sure than a group's, above all at a low frequency.", "Left out are defects, melting and other changes of phase, and any anharmonicity beyond the modes' shift with strain.", "A mean coefficient is over the directions, and at one temperature unless a range is named. The bulk moduli are Reuss's bound. Those at 0 and 300 K are the static lattice's at those temperatures' volumes, so they have only the softening that comes from swelling. The modes are grouped by frequency, and their Grüneisen parameters are weighted by heat capacity. Those, the thermal pressures and any compliances are at the volume of 0 K with zero-point motion, and the mean coefficient is the thermal pressure over three times the modulus there.", "Wavevectors q are in the reciprocal axes of the conventional cell.", "The remaining notes are on the crystal's structure and ground state.", "The gap in r²SCAN is typically 20 to 30% too narrow, by our tests."], "caution": "Some of these results are doubtful; see the notes after them.", "structure": {"cell": {"a": 9.752, "b": 8.874, "c": 4.982, "beta": 108.44}, "sites": [["Zn", "4e", 0, 0.117, 0.25], ["P", "8f", 0.2132, 0.4101, 0.241], ["O", "8f", 0.125, 0.0734, 0.6578], ["O", "8f", 0.148, 0.494, 0.4584], ["O", "8f", 0.1495, 0.2571, 0.191]], "relaxed_in": "r²SCAN", "starting_structure": "a measured one from the Crystallography Open Database"}, "values": {"mean_linear_expansion_at_300_K_1e-6_per_K": 7.3, "expansion_by_axis_at_300_K_1e-6_per_K": {"a": 9.9, "b": 17.3, "c": -0.8}, "principal_expansions_at_300_K_1e-6_per_K": [-6.6, 11.3, 17.3], "mean_linear_expansion_by_temperature_1e-6_per_K": {"100 K": 4.0, "200 K": 6.3, "300 K": 7.3, "400 K": 8.0, "500 K": 8.4, "700 K": 8.8, "1000 K": 9.2, "1300 K": null}, "mean_linear_expansion_from_300_to_1000_K_1e-6_per_K": 8.6, "fully_quasi_harmonic_expansion_at_300_K_1e-6_per_K": 8.1, "mean_gruneisen_parameter_at_300_K": 0.76, "mean_frequency_by_third_of_the_modes_cm-1": {"lowest": 165, "middle": 418, "highest": 971}, "gruneisen_parameter_by_third_of_the_modes": {"lowest": 1.1, "middle": 0.4, "highest": 0.3}, "part_of_mean_expansion_by_third_of_the_modes_1e-6_per_K": {"lowest": 5.4, "middle": 1.5, "highest": 0.4}, "thermal_pressure_at_300_K_MPa_per_K": 1.8, "zero_point_swelling_percent_of_volume": 0.74, "volume_at_300_K_Å3_per_atom": 11.49, "density_at_300_K_g_per_cm3": 3.59, "static_bulk_modulus_GPa": 84, "bulk_modulus_at_0_K_GPa": 80, "bulk_modulus_at_300_K_GPa": 77, "heat_capacity_at_constant_pressure_at_300_K_J_per_K_mol_atoms": 15.9, "specific_heat_at_300_K_J_per_g_K": 0.643, "calculated_wavevectors": [{"at": "q = (1/2, 1/2, 0)", "percent_of_zone": 50.0, "modes_as_cm-1_and_gruneisen_parameter": [[66, 1.7], [71, 1.0], [76, 3.5], [98, 0.0], [101, 0.4], [111, 0.1], [114, 2.1], [137, 1.3], [141, 0.8], [165, 0.9], [170, 1.09], [171, 0.85], [186, 0.21], [208, 1.87], [229, 1.02], [241, 1.65], [248, 0.94], [253, 1.74], [302, 0.57], [319, 0.61], [334, 0.66], [336, 0.5], [354, 0.36], [358, 0.35], [363, 0.51], [368, 0.7], [377, 0.62], [381, 0.36], [453, 0.2], [466, 0.21], [470, 0.13], [471, 0.12], [540, 0.35], [546, 0.28], [556, 0.26], [561, 0.36], [567, 0.26], [572, 0.31], [697, 0.38], [719, 0.44], [774, 0.25], [776, 0.29], [881, 0.47], [883, 0.49], [1033, 0.53], [1048, 0.43], [1062, 0.38], [1069, 0.38], [1136, 0.39], [1152, 0.39], [1224, 0.32], [1237, 0.3], [1261, 0.29], [1335, 0.3]]}, {"at": "q = (1/2, 1/2, 1/2)", "percent_of_zone": 50.0, "modes_as_cm-1_and_gruneisen_parameter": [[71, 1.2], [101, 1.8], [107, 0.8], [115, 3.7], [119, 0.6], [129, -0.7], [138, -0.2], [142, 0.4], [175, 1.74], [179, 0.89], [195, 1.36], [211, 2.48], [219, 1.09], [220, 0.69], [241, 0.53], [248, 1.13], [257, 1.19], [273, 1.16], [296, 0.54], [304, 0.43], [319, 0.55], [323, 0.51], [341, 0.54], [348, 0.64], [357, 0.54], [360, 0.49], [426, 0.39], [426, 0.35], [430, 0.31], [431, 0.37], [487, 0.1], [489, 0.19], [500, 0.4], [505, 0.5], [587, 0.11], [589, 0.13], [593, 0.11], [600, 0.17], [706, 0.35], [710, 0.36], [732, 0.4], [735, 0.4], [988, 0.52], [996, 0.47], [1008, 0.5], [1024, 0.39], [1083, 0.36], [1084, 0.36], [1111, 0.38], [1114, 0.38], [1235, 0.29], [1238, 0.31], [1249, 0.35], [1277, 0.27]]}]}, "measured": ["Measured on Zn(PO3)2 (amorphous): density 2.88 g/cm³ (melt-quenched glass).", "Measured on Zn(PO3)2 (amorphous): linear thermal expansion coefficient 7.3 10⁻⁶/K (glass, below glass transition, heated at 5 K/min).", "Measured on Zn(PO3)2 (amorphous): linear thermal expansion coefficient 6.8 10⁻⁶/K (298 K).", "Measured on Zn(PO3)2 (amorphous): linear thermal expansion coefficient 5.8 10⁻⁶/K.", "Measured: volume 11.31 Å³/atom (diffraction)."], "ground_state": {"method": "r²SCAN", "program": "dft", "energy_above_hull_meV_per_atom": 0, "magnetic_order": "none"}, "notes_on_the_results": {"notes": ["As a check, a set that samples the zone more coarsely (one special wavevector, in a supercell of 72 atoms) gives a mean coefficient of 8.0 × 10⁻⁶/K and a mean Grüneisen parameter of 0.84, both at 300 K. In one direction the two sets' coefficients differ by up to 1.2 × 10⁻⁶/K. Both sets were chosen by the learned potentials PET-OMAD and PET-MAD, which give 3.8 and 8.3 × 10⁻⁶/K for the mean coefficient at 300 K, on structures that the potentials relaxed and DFT didn't.", "By 1300 K its length in one direction has changed by over 1.7%, beyond which this first-order theory isn't trusted. At face value, and if the crystal stays solid, its mean coefficient is 9.3 × 10⁻⁶/K at 1300 K, which isn't counted as a result.", "In the coarser set of wavevectors, the Grüneisen parameters of the groups of modes differ by up to 0.15, and their mean frequencies by up to 3%.", "Modes with a negative Grüneisen parameter cancel 2% of what the rest adds to the mean coefficient. In the coarser set that share is 1%.", "In so low a symmetry the expansion's principal directions needn't be the cell's axes. That of the lowest coefficient lies at 74° to a, 90° to b and 35° to c, and that of the highest at 90° to a, 0° to b and 90° to c. At the rate that holds at 300 K, β changes by +0.76° for each 1000 K.", "In DFT the crystal has no imaginary mode at the wavevectors that were calculated for these numbers, near the volume that zero-point motion gives it. It is stable throughout the zone in the learned potentials PET-OMAD, PET-MAD and PET-OMat, on structures that the potentials relaxed and DFT didn't.", "A separate calculation of its harmonic spectrum, by frozen waves, found no imaginary mode at its own wavevectors."]}, "run_times": {"this_property": ["The learned potential PET-OMAD, relaxation, and quasi-harmonic phonons in supercells (18-atom unit cell): 1.8 min on 16 vCPUs (AMD EPYC).", "The learned potential PET-MAD, relaxation, and quasi-harmonic phonons in supercells (18-atom unit cell): 2.7 min on 16 vCPUs (AMD EPYC).", "The learned potential PET-OMat, relaxation, and quasi-harmonic phonons in supercells (18-atom unit cell): 76 s on 16 vCPUs (Intel Xeon).", "r²SCAN single point, 58 runs (18 atoms, 120 k-points): 9 to 26 s each on 4 vCPUs, summing to 13 min.", "r²SCAN single point, 544 runs: from 5 s (36 atoms, 24 k-points) to 65 s (72 atoms, 18 k-points) on 16 vCPUs, summing to 2.3 h.", "Together these used 39 vCPU-hours."]}}